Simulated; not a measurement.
{"formula": "RbMn2Cl5", "space_group": "Cmcm", "property": "phonon spectrum", "method": {"name": "harmonic phonons by finite displacements in r²SCAN+U+rVV10", "program": "The DFT code for the forces and phonopy 4.13 for the interpolation, with our own scripts for the force constants and sums", "known_error": "In our tests of r²SCAN on magnetic insulators, mostly with a U, the highest optical frequency at Γ, without any longitudinal shift, was typically 1% from the measured one and at worst 35% (17 crystals), and the entropy, which lacks the spins' part, up to 22% too low (4)."}, "notes": ["The force constants are from frozen waves at 8 distinct wavevectors, on a superlattice that is at least 10 Å across.", "Its magnetic state has less symmetry than its space group, as has any distortion that comes with it, which can split modes, and where it makes two kinds of one named point, the softer is listed.", "The LO–TO splitting is from Born charges and ε∞ found by perturbation theory with PBEsol+U, on the crystal as relaxed in PBEsol+U, with a U of 3.9 eV on Mn, so the longitudinal modes and the highest frequency are less sure than the rest.", "The optical frequencies at Γ are without the shift of the longitudinal modes.", "The sums over the modes are given whether or not the crystal survives to each temperature, and leave out anharmonicity, thermal expansion and the spins' part.", "An instability between the calculated wavevectors could be missed, as could a weak one to a uniform strain.", "The Debye temperature is that of a Debye spectrum with the same mean frequency, and can lie far from the usual one, which rests on the sound waves.", "The dispersion's lines are in the reciprocal axes of the conventional cell, and run from Γ up to the wave that doubles the primitive cell. A point with * is interpolated, which is least sure for the lowest branches, and can make a real mode imaginary. At ζ = 0 the longitudinal modes have their shift for that direction. The moments make some equivalent directions unlike. Each line is only one of those, and its indices don't say which.", "Wavevectors q are in the reciprocal axes of the conventional cell. After ≡ comes the shortest equivalent one.", "The remaining notes are on the crystal's structure and ground state.", "In our tests on five chlorides and bromides, the gap in r²SCAN with a U was up to 1.5 eV too narrow.", "r²SCAN+U+rVV10 can choose the wrong magnetic order, or give one to a crystal that really has none."], "structure": {"cell": {"a": 5.289, "b": 11.675, "c": 12.788}, "sites": [["Rb", "4c", 0, 0.0045, 0.25], ["Mn", "8f", 0, 0.3532, 0.0578], ["Cl", "4c", 0, 0.2887, 0.25], ["Cl", "8f", 0, 0.1614, 0.5349], ["Cl", "8f", 0, 0.4459, 0.6183]], "relaxed_in": "r²SCAN+U+rVV10 (U = 1.7 eV on Mn)", "starting_structure": "a calculated one from the Alexandria database"}, "values": {"has_imaginary_modes": false, "highest_frequency_cm-1": 288, "optical_frequencies_at_gamma_cm-1": [40, 55, 57, 59, 65, 67, 76, 76, 77, 84, 87, 91, 95, 97, 100, 108, 113, 117, 124, 128, 131, 133, 138, 141, 158, 162, 164, 166, 167, 174, 182, 183, 189, 196, 204, 205, 221, 232, 237, 238, 240, 242, 265, 281, 284], "highest_longitudinal_frequency_at_gamma_cm-1": 288, "frequencies_at_zone_boundary_cm-1": {"q = (0, 0, 1/2)": [25, 25, 33, 33, 53, 53, 62, 62, 71, 71, 74, 74, 86, 86, 92, 92, 101, 101, 115, 115, 126, 126, 128, 128, 137, 137, 148, 148, 161, 161, 170, 170, 179, 179, 184, 184, 204, 204, 216, 216, 238, 238, 240, 240, 272, 272, 286, 286], "q = (1/2, 1/2, 1/2)": [39, 39, 51, 51, 68, 68, 69, 69, 78, 78, 90, 90, 105, 105, 110, 110, 123, 123, 124, 124, 129, 129, 130, 130, 144, 144, 147, 147, 155, 155, 166, 166, 174, 174, 177, 177, 202, 202, 222, 222, 246, 246, 251, 251, 260, 260, 274, 274], "q = (1/2, 1/2, 0)": [41, 43, 49, 53, 63, 67, 69, 72, 75, 83, 85, 97, 100, 103, 109, 110, 114, 119, 124, 127, 128, 130, 130, 135, 139, 144, 147, 148, 156, 156, 163, 172, 173, 179, 179, 182, 202, 206, 210, 225, 241, 242, 249, 255, 257, 262, 268, 281], "q = (1, 0, 0) ≡ (0, 1, 0)": [50, 51, 51, 53, 55, 55, 56, 64, 75, 77, 81, 85, 85, 86, 86, 88, 94, 97, 110, 110, 110, 124, 126, 132, 134, 138, 138, 139, 150, 155, 164, 166, 166, 176, 199, 200, 207, 212, 213, 221, 226, 240, 249, 257, 261, 265, 271, 287], "q = (1, 0, 1/2) ≡ (0, 1, 1/2)": [51, 51, 54, 54, 56, 56, 60, 60, 74, 74, 81, 81, 87, 87, 92, 92, 96, 96, 110, 110, 115, 115, 129, 129, 131, 131, 143, 143, 153, 153, 161, 161, 172, 172, 194, 194, 212, 212, 216, 216, 242, 242, 245, 245, 266, 266, 278, 278]}, "dispersion_cm-1": {"(ζ, 0, 0)": {"ζ = 0": [0, 0, 0, 40, 55, 57, 59, 65, 67, 76, 77, 77, 87, 91, 95, 97, 100, 101, 108, 113, 117, 124, 131, 133, 138, 141, 158, 162, 164, 166, 167, 174, 182, 182, 189, 196, 204, 205, 221, 225, 232, 237, 238, 240, 242, 265, 281, 284], "ζ = 1/2*": [39, 45, 52, 53, 62, 64, 69, 70, 74, 83, 89, 96, 100, 104, 105, 110, 111, 122, 124, 126, 126, 131, 133, 134, 141, 150, 151, 153, 155, 157, 158, 165, 170, 171, 185, 196, 200, 206, 207, 226, 238, 245, 251, 251, 256, 263, 268, 282], "ζ = 1": [50, 51, 51, 53, 55, 55, 56, 64, 75, 77, 81, 85, 85, 86, 86, 88, 94, 97, 110, 110, 110, 124, 126, 132, 134, 138, 138, 139, 150, 155, 164, 166, 166, 176, 199, 200, 207, 212, 213, 221, 226, 240, 249, 257, 261, 265, 271, 287]}, "(0, ζ, 0)": {"ζ = 0": [0, 0, 0, 40, 55, 57, 59, 67, 69, 76, 76, 77, 84, 87, 91, 95, 97, 100, 108, 113, 117, 124, 128, 131, 133, 138, 141, 158, 162, 164, 166, 173, 174, 182, 183, 196, 204, 205, 206, 221, 232, 237, 240, 242, 265, 281, 281, 288], "ζ = 1/2*": [27, 29, 48, 55, 56, 60, 62, 64, 66, 75, 77, 78, 85, 87, 87, 91, 95, 100, 108, 114, 120, 124, 124, 132, 132, 134, 134, 143, 157, 163, 168, 173, 174, 175, 188, 199, 208, 210, 212, 213, 232, 237, 241, 255, 264, 271, 277, 286], "ζ = 1": [50, 51, 51, 53, 55, 55, 56, 64, 75, 77, 81, 85, 85, 86, 86, 88, 94, 97, 110, 110, 110, 124, 126, 132, 134, 138, 138, 139, 150, 155, 164, 166, 166, 176, 199, 200, 207, 212, 213, 221, 226, 240, 249, 257, 261, 265, 271, 287]}, "(0, 0, ζ)": {"ζ = 0": [0, 0, 0, 42, 55, 57, 59, 65, 67, 76, 76, 77, 84, 87, 91, 97, 99, 100, 108, 117, 124, 128, 128, 131, 133, 138, 141, 158, 164, 165, 166, 167, 174, 182, 183, 189, 204, 205, 212, 221, 237, 238, 238, 242, 265, 281, 283, 284], "ζ = 1/4*": [13, 17, 28, 36, 47, 58, 64, 66, 70, 71, 75, 76, 85, 87, 89, 96, 99, 101, 110, 121, 122, 125, 129, 131, 135, 139, 141, 155, 162, 163, 168, 169, 176, 182, 182, 188, 204, 204, 213, 219, 237, 238, 239, 241, 267, 278, 285, 285], "ζ = 1/2": [25, 25, 33, 33, 53, 53, 62, 62, 71, 71, 74, 74, 86, 86, 92, 92, 101, 101, 115, 115, 126, 126, 128, 128, 137, 137, 148, 148, 161, 161, 170, 170, 179, 179, 184, 184, 204, 204, 216, 216, 238, 238, 240, 240, 272, 272, 286, 286]}}, "density_of_states": {"bin_width_cm-1": 20, "percent_of_modes": [0, 2, 8, 11, 8, 11, 11, 10, 9, 5, 6, 3, 7, 6, 2]}, "mean_frequency_cm-1": 145, "mean_frequency_by_element_cm-1": {"Rb": 80, "Mn": 143, "Cl": 159}, "debye_temperature_of_the_mean_frequency_K": 278, "widest_gap_cm-1": 0, "zero_point_energy_meV_per_atom": 26.9, "vibrational_free_energy_meV_per_atom": {"50 K": 26, "100 K": 21, "200 K": -2, "298 K": -36, "600 K": -183, "1000 K": -438}, "vibrational_entropy_J_per_K_mol_atoms": {"50 K": 5.1, "100 K": 14.4, "200 K": 28.4, "298 K": 37.7, "600 K": 54.7, "1000 K": 67.3}, "isochoric_heat_capacity_J_per_K_mol_atoms": {"50 K": 9.2, "100 K": 17.4, "200 K": 22.5, "298 K": 23.8, "600 K": 24.6, "1000 K": 24.8}, "isochoric_specific_heat_at_298_K_J_per_g_K": 0.51, "mean_on_site_force_constant_N_per_m": {"Rb": 40, "Mn": 81, "Cl": 62}, "rms_displacement_along_one_axis_at_298_K_Å": {"Rb": 0.152, "Mn": 0.125, "Cl": 0.136}, "rms_displacement_along_one_axis_at_0_K_Å": {"Rb": 0.055, "Mn": 0.053, "Cl": 0.062}, "rms_displacement_by_axis_at_298_K_Å": {"Rb": {"a": 0.123, "b": 0.18, "c": 0.149}, "Mn": {"a": 0.137, "b": 0.121, "c": 0.117}, "Cl": {"a": 0.145, "b": 0.129, "c": 0.134}}}, "ground_state": {"method": "r²SCAN+U+rVV10", "program": "dft", "energy_above_hull_meV_per_atom": 37, "magnetic_order": "antiferromagnetic"}, "notes_on_the_results": {"notes": ["The zone's boundary is listed only where a wave doubles the cell. The softest mode there has 48% of its kinetic energy on Cl, 31% on Mn and 21% on Rb, and moves the atoms mostly along b.", "The spectrum has no gap wider than 6 cm⁻¹.", "The forces are those of its calculated antiferromagnetic order at 0 K."]}, "run_times": {"this_property": ["r²SCAN+U+rVV10 single point, 114 runs (spin-polarised): from 12 s (32 atoms, 24 k-points) to 2.4 min (64 atoms, 12 k-points) on 16 vCPUs, summing to 1.9 h.", "PBEsol+U single point (32 atoms, 12 k-points, spin-polarised): 49 s on 4 vCPUs (Intel Xeon).", "PBEsol+U single point (32 atoms, 48 k-points, spin-polarised): 34 s on 16 vCPUs (Intel Xeon).", "PBEsol+U relaxation (32 atoms, 12 k-points, spin-polarised, 5 steps): 25 s on 16 vCPUs (Intel Xeon).", "PBEsol+U single point with band energies, 2 runs (32 atoms, 48 k-points, spin-polarised): 20 s (bands at 22 k-points) and 97 s (bands at 64 k-points) on 16 vCPUs.", "PBEsol+U DFPT permittivity and Born charges with their ground state (32 atoms, 12 k-points, further k-points of its own for the field's response, spin-polarised): 1.7 min on 16 vCPUs (Intel Xeon).", "phonopy, phonon spectrum and thermal properties from given force constants (16 atoms): 4 s on 4 vCPUs (AMD EPYC).", "phonopy, phonon density of states from given force constants (16 atoms): 2 s on 4 vCPUs (AMD EPYC).", "phonopy, phonon dispersion from given force constants (16 atoms): 1 s on 4 vCPUs (AMD EPYC).", "Together these used 32 vCPU-hours."]}}